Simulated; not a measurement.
{"formula": "MnCl2·2H2O", "space_group": "C2/m", "property": "phonon spectrum", "method": {"name": "harmonic phonons by finite displacements in r²SCAN+U+rVV10", "program": "Our DFT code for the forces and phonopy 4.13 for the interpolation, with our own scripts for the force constants and sums", "known_error": "In our tests of r²SCAN, 11 of 136 crystals with a measured structure had an imaginary mode, and in 7 crystals whose lowest mode was at 20i to 73i cm⁻¹, VASP's lay within 9 cm⁻¹ of it."}, "notes": ["The LO–TO splitting is from Born charges and ε∞ found by perturbation theory in our DFT code with PBEsol+U, on the crystal as relaxed in PBEsol+U, with a U of 3.9 eV on Mn, so the longitudinal modes and the highest frequency are less sure than the rest.", "The optical frequencies at Γ are without the shift of the longitudinal modes.", "The zone's boundary is listed only where a wave doubles the cell.", "A negative frequency is an imaginary one.", "Wavevectors q are in the reciprocal axes of the conventional cell. After ≡ comes the shortest equivalent one.", "The remaining notes are on the crystal's structure and ground state.", "In our tests on oxides of divalent Mn or Ni, the gap in r²SCAN with a U was mostly too narrow, by up to 1.8 eV.", "r²SCAN+U+rVV10 can choose the wrong magnetic order, or give one to a crystal that really has none."], "caution": "Some of these results are doubtful; see the notes after them.", "values": {"has_imaginary_modes": null, "highest_frequency_cm-1": 3677, "optical_frequencies_at_gamma_cm-1": [-19, 109, 128, 141, 157, 164, 187, 191, 198, 225, 342, 365, 374, 386, 486, 535, 581, 582, 1609, 1640, 3530, 3534, 3577, 3600], "highest_longitudinal_frequency_at_gamma_cm-1": 3676, "frequencies_at_zone_boundary_cm-1": {"q = (1, 0, 1/2)": [-6, 63, 76, 92, 117, 126, 136, 152, 179, 189, 190, 214, 251, 328, 350, 383, 436, 470, 520, 588, 599, 1609, 1636, 3531, 3548, 3577, 3602], "q = (1/2, 1/2, 0)": [35, 43, 71, 104, 116, 123, 132, 143, 169, 175, 189, 223, 244, 335, 349, 407, 413, 504, 505, 576, 586, 1619, 1634, 3538, 3542, 3577, 3632], "q = (1, 0, 0) ≡ (0, 1, 0)": [47, 80, 94, 102, 112, 135, 138, 146, 160, 168, 182, 218, 227, 308, 337, 413, 416, 477, 523, 544, 596, 1622, 1639, 3537, 3575, 3577, 3607], "q = (1/2, 1/2, 1/2)": [64, 73, 82, 96, 116, 137, 147, 149, 173, 175, 205, 218, 240, 343, 364, 372, 393, 506, 513, 581, 584, 1614, 1628, 3532, 3548, 3577, 3601], "q = (0, 0, 1/2)": [78, 80, 83, 104, 136, 136, 144, 145, 163, 180, 201, 220, 242, 325, 343, 392, 456, 458, 515, 563, 596, 1615, 1625, 3530, 3548, 3577, 3609]}, "dispersion_cm-1": {"(ζ, 0, 0)": {"ζ = 0": [-19, 0, 0, 0, 119, 128, 141, 157, 165, 191, 198, 199, 263, 365, 374, 386, 423, 486, 535, 581, 583, 1609, 1640, 3530, 3534, 3577, 3661], "ζ = 1/12*": [-19, 9, 12, 17, 119, 128, 140, 157, 165, 191, 195, 202, 263, 365, 371, 388, 423, 486, 534, 580, 583, 1609, 1640, 3529, 3534, 3577, 3660], "ζ = 1/2*": [42, 50, 70, 77, 118, 127, 133, 152, 164, 180, 184, 218, 253, 339, 347, 408, 423, 503, 506, 568, 592, 1613, 1637, 3531, 3544, 3578, 3637], "ζ = 1": [47, 80, 94, 102, 112, 135, 138, 146, 160, 168, 182, 218, 227, 308, 337, 413, 416, 477, 523, 544, 596, 1622, 1639, 3537, 3575, 3577, 3607]}, "(0, ζ, 0)": {"ζ = 0": [-19, 0, 0, 0, 109, 128, 141, 164, 187, 191, 198, 200, 225, 342, 365, 374, 397, 487, 535, 581, 582, 1625, 1640, 3534, 3577, 3589, 3600], "ζ = 1/2*": [32, 56, 59, 82, 110, 129, 140, 164, 164, 181, 187, 215, 218, 318, 351, 400, 408, 482, 529, 563, 589, 1625, 1638, 3536, 3575, 3582, 3606], "ζ = 1": [47, 80, 94, 102, 112, 135, 138, 146, 160, 168, 182, 218, 227, 308, 337, 413, 416, 477, 523, 544, 596, 1622, 1639, 3537, 3575, 3577, 3607]}, "(0, 0, ζ)": {"ζ = 0": [-19, 0, 0, 0, 128, 128, 141, 157, 167, 191, 197, 198, 258, 365, 374, 375, 386, 486, 535, 581, 593, 1609, 1640, 3530, 3534, 3577, 3631], "ζ = 1/4": [49, 53, 55, 92, 128, 135, 149, 154, 162, 180, 191, 214, 248, 346, 354, 392, 413, 501, 509, 572, 598, 1612, 1632, 3530, 3541, 3577, 3619], "ζ = 1/2": [78, 80, 83, 104, 136, 136, 144, 145, 163, 180, 201, 220, 242, 325, 343, 392, 456, 458, 515, 563, 596, 1615, 1625, 3530, 3548, 3577, 3609]}}, "density_of_states": {"bin_width_cm-1": 200, "percent_of_modes": [40, 19, 18, 0, 0, 0, 0, 0, 7, 0, 0, 0, 0, 0, 0, 0, 0, 11, 4], "percent_imaginary": "<0.1"}, "mean_frequency_cm-1": null, "zero_point_energy_meV_per_atom": null, "vibrational_entropy_J_per_K_mol_atoms": null, "isochoric_heat_capacity_J_per_K_mol_atoms": null}, "structure": {"cell": {"a": 7.232, "b": 8.659, "c": 3.666, "beta": 97.5}, "sites": [["Mn", "2a", 0, 0, 0], ["O", "4g", 0, 0.2457, 0], ["H", "8j", 0.0825, 0.3126, 0.1608], ["Cl", "4i", 0.2478, 0, 0.5517]], "relaxed_in": "r²SCAN+U+rVV10 (U = 1.7 eV on Mn)", "starting_structure": "a measured one from the Crystallography Open Database"}, "ground_state": {"method": "r²SCAN+U+rVV10", "program": "our DFT code", "energy_above_hull_meV_per_atom": 0, "magnetic_order": "antiferromagnetic"}, "notes_on_the_results": {"notes": ["The force constants are from frozen waves at 9 distinct wavevectors, on a superlattice that is at least 11 Å across. One more wave was calculated, where the interpolation was imaginary.", "It isn't settled whether any mode is imaginary. The lowest calculated mode is 19i cm⁻¹ at Γ. That mode's stiffness is within the calculation's noise of zero. It has 49% of its kinetic energy on O and 49% on Cl. O moves furthest.", "The sums over the modes don't count as values, since they need every mode to be real, which is in doubt. With every imaginary mode taken as a real one of the same size, the sums over the zone give a mean frequency of 852 cm⁻¹, a zero-point energy of 158.4 meV per atom, and at 298 K an entropy of 21.4 and a heat capacity of 16.5 J/(K·mol of atoms). The lowest gap in the spectrum runs from 284 to 308 cm⁻¹.", "The forces are those of its calculated antiferromagnetic order at 0 K.", "The dispersion's lines are in the reciprocal axes of the conventional cell, and run from Γ up to the wave that doubles the primitive cell. A point with * is interpolated, which is least sure for the lowest branches, and can make a real mode imaginary. At ζ = 0 the longitudinal modes have their shift for that direction. Here the interpolation may well make the lowest modes too soft."]}, "run_times": {"this_property": ["Our DFT code, r²SCAN+U+rVV10 single point, 106 runs (spin-polarised): from 11 s (18 atoms, 4×4×4 k-mesh) to 2.1 min (36 atoms, 32 k-points) on 16 vCPUs, summing to 45 min.", "Our DFT code, PBEsol+U single point (18 atoms, 45 k-points, spin-polarised): 9 s on 4 vCPUs (AMD EPYC).", "Our DFT code, PBEsol+U relaxation, 3 runs (18 atoms, spin-polarised): from 6 s (45 k-points, 2 steps) to 15 s (45 k-points, 10 steps) on 16 vCPUs (AMD EPYC), summing to 33 s.", "Our DFT code, PBEsol+U single point with band energies, 2 runs (18 atoms, 175 k-points, spin-polarised): 15 s (bands at 29 k-points) and 20 s (bands at 106 k-points) on 16 vCPUs (AMD EPYC).", "Our DFT code, PBEsol+U DFPT permittivity and Born charges with their ground state (18 atoms, 45 k-points, 96-point k-mesh for the field's response in a reduced basis, 192-point k-mesh for the sum of the electric susceptibility, spin-polarised): 2.0 min on 16 vCPUs (AMD EPYC).", "phonopy, phonon spectrum and thermal properties from given force constants (9 atoms): 3 s on 4 vCPUs (AMD EPYC).", "Our DFT code, r²SCAN+U+rVV10 single point, 15 runs (spin-polarised): from 12 s (18 atoms, 96 k-points) to 91 s (144 atoms, 12 k-points) on 16 vCPUs (AMD EPYC), summing to 17 min.", "phonopy, phonon density of states from given force constants (9 atoms): 2 s on 4 vCPUs (AMD EPYC).", "phonopy, phonon dispersion from given force constants (9 atoms): 2 s on 4 vCPUs (AMD EPYC).", "Together these used 18 vCPU-hours."]}}